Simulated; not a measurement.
{"formula": "Ti3Au2Ga", "space_group": "P4/mmm", "property": "magnetic ground state among collinear orders", "method": {"name": "r²SCAN", "program": "dft", "known_error": "On metals with no moment on V to Ni or in an f shell in our tests, it told rightly whether a magnet has a net moment or is an antiferromagnet in 4 of 7, gave moments to 7 of 18 that have no magnetic order, and made weak magnets' moments several times too large. Its competing phases and elements may have used any of our builds. Put on one zero, their energies agreed within 0.13 meV per atom in nine of ten, but about one magnetic run in fifty ended in another state."}, "notes": ["The moments are spins alone, and a site's is that within a sphere whose radius is about 0.4 of its atom's shortest bond.", "A label such as Ti1 counts that element's sites, in the structure's order.", "The values with spin–orbit coupling rest on a further run, with no atom moved and the spins started along c. All the others leave it out.", "The polarisation is averaged over about 0.1 eV.", "r²SCAN can give a metal moments that are too large, or that the real one lacks, and can choose the wrong order."], "caution": "Some of these results are doubtful; see the notes after them.", "values": {"magnetic_order": "ferrimagnetic", "kind_of_order_is_decided_in_this_method": false, "net_moment_μB_per_formula_unit": 0.81, "magnetisation_T": 0.096, "site_moments_μB": {"Ti1": -0.79, "Ti2": 0.74, "Ga": -0.05}, "spin_polarisation_at_fermi_level_percent": 6, "with_spin_orbit": {"sizes_of_spin_moments_μB": {"Ti": 0.75}, "net_spin_moment_μB_per_formula_unit": 0.74}, "without_it_on_the_same_k_points": {"sizes_of_spin_moments_μB": {"Ti": 0.76}, "net_spin_moment_μB_per_formula_unit": 0.71}, "list_of_orders": [{"order": "the ground state's order (spins opposed in none of the Ti1–Ti1 pairs at 2.91 Å, none of the Ti2–Ti2 pairs at 3.77 Å and all of the Ti1–Ti2 pairs at 3.98 Å)", "energy_meV_per_magnetic_atom": -7.0}, {"order": "spins opposed in none of the Ti1–Ti1 pairs at 2.91 Å, all of the Ti2–Ti2 pairs at 3.77 Å and all of the Ti1–Ti2 pairs at 3.98 Å", "energy_meV_per_magnetic_atom": -2.5}, {"order": "spins opposed in 1/4 of the Ti1–Ti1 pairs at 2.91 Å, none of the Ti2–Ti2 pairs at 3.77 Å and none of the Ti1–Ti2 pairs at 3.98 Å", "energy_meV_per_magnetic_atom": -1.6}, {"order": "parallel spins", "energy_meV_per_magnetic_atom": 0}]}, "structure": {"cell": {"a": 2.898, "c": 11.777}, "sites": [["Ti", "1a", 0, 0, 0], ["Ti", "2g", 0, 0, 0.3393], ["Au", "2h", 0.5, 0.5, 0.1691], ["Ga", "1d", 0.5, 0.5, 0.5]], "relaxed_in": "r²SCAN", "starting_structure": "a calculated one from the Alexandria database"}, "ground_state": {"method": "r²SCAN", "program": "dft", "energy_above_hull_meV_per_atom": 31}, "notes_on_the_results": {"notes": ["By their coarse meshes of k-points, the list's energies can be several meV off.", "The magnetic order is undecided, since the lowest states are too close to rank with confidence. One of them has opposed spins and no net moment, and the values are for another. Spins are parallel out to 3.79 Å, and opposed in all of the Ti1–Ti2 pairs at 4.00 Å and in none of the Ti1–Ti1 pairs at 4.10 Å.", "This is the lowest state found from 15 collinear starts. The list's distances and energies, per Ti, are from rougher runs with fewer k-points, on the structure relaxed from parallel spins. With the two compared states relaxed and with the full k-points, this state lies 6.3 meV per Ti below parallel spins. The list leaves out further states, from +2.1 up."]}}